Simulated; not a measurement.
{"formula": "MgHfIrAl", "space_group": "F-43m", "property": "effective masses", "method": {"name": "r²SCAN without spin–orbit coupling or phonons, as the bare bands' conductivity masses, averaged over each edge's carriers at 300 K", "program": "The DFT code and BoltzTraP2 26.3.1", "known_error": "In our tests against HSE06 with spin–orbit coupling, r²SCAN's mean masses were 8% off for the electrons of 12 semiconductors and 13% off for the holes of nine, which were mostly too light."}, "notes": ["The distance to the next band is the least at one k-point, among the states within 0.1 eV of the edge.", "Spin–orbit coupling splits a degenerate valence top, and in our tests on nine cubic crystals made the holes' density-of-states mass 1.8 times lighter.", "The remaining notes are on the crystal's structure and ground state.", "In an intermetallic compound, boride, carbide or silicide of a transition metal, the gap in r²SCAN can be too wide as well as too narrow."], "values": {"electron_mass_mₑ": 1.3, "electron_density_of_states_mass_mₑ": 2.7, "effective_density_of_conduction_states_at_300_K_per_cm3": 1.1e+20, "conduction_bottom_at": "X", "distance_to_the_next_conduction_band_eV": 0.6, "hole_mass_mₑ": 0.83, "hole_density_of_states_mass_mₑ": 3.6, "effective_density_of_valence_states_at_300_K_per_cm3": 1.7e+20, "valence_top_at": "L", "distance_to_the_next_valence_band_eV": 0.0}, "structure": {"cell": {"a": 6.387}, "sites": [["Mg", "4a", 0, 0, 0], ["Hf", "4c", 0.25, 0.25, 0.25], ["Ir", "4b", 0.5, 0.5, 0.5], ["Al", "4d", 0.75, 0.75, 0.75]], "relaxed_in": "r²SCAN", "starting_structure": "a calculated one from the Open Quantum Materials Database"}, "ground_state": {"method": "r²SCAN", "program": "dft", "energy_above_hull_meV_per_atom": 56, "magnetic_order": "none"}, "notes_on_the_results": {"notes": ["Two bands meet at the valence top, to within 5 meV."]}, "run_times": {"this_property": ["r²SCAN single point with band energies, 6 runs (4 atoms, 5×5×5 k-mesh): from 5 s (bands at 35 k-points) to 11 s (bands at 320 k-points) on 4 vCPUs (AMD EPYC), summing to 49 s.", "BoltzTraP2, band interpolation and Boltzmann transport (4 atoms, 3 bands, 574 irreducible k-points): 31 s on 4 vCPUs (Intel Xeon).", "Together these used 5.3 vCPU-minutes."]}}